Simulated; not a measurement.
{"material": "amorphous SiO₂/largely crystalline HfO₂ with an oxide layer of 50% In and 50% Nd", "family": "dipole layers between amorphous silica and largely crystalline hafnia", "design": {"dopant": "Nd", "codopant": "In", "share": 50}, "added_cations_1e14_per_cm2": {"In": 3.63, "Nd": 3.63}, "method": "Learned potentials made this structure. NEP89 quenched the two films, and PET-MAD relaxed them, and then, with every mass set to 25 u, melted the middle of the stack at 5000 K, held it at 3200 K for 4.5 ps, cooled it to 1400 K in 9 ps and then to 100 K, and relaxed it. r²SCAN in our DFT code at 500 eV (PAW, Γ point, dipole correction) then relaxed it for up to 12 steps, towards 0.12 eV/Å. Atoms tagged 0 stayed where the potentials put them, and those tagged 2 moved as one body. The undoped stacks' and crystalline oxides' values were calculated beforehand in our DFT code, with the same PAW files. A threshold shift is the vacuum step of a blank, which is the same stack with a layer of HfO₂, less this stack's. The learned potential is poor for open 4f shells, so it melted La in place of Nd, and only the DFT relaxation tells the two apart. There Nd is trivalent, with its 4f electrons held in the core, so their levels are left out of the gap.", "check_against_measurements": "This method missed its check: for six elements, differences between mean shifts were 0.32 V off, where 0.25 was allowed and predicting no change gives 0.44. That supports a large change's direction, and not its size. The other quantities are unchecked. No measured shift was compared for In. No measured shift was compared for Nd.", "limits": "There is no silicon channel, gate metal or fixed charge, and the layer was put at the interface by hand. The potentials have no explicit long-range electrostatics. PET-MAD's energies favour large dipoles more than r²SCAN's do, so it probably exaggerates differences between layers. The slab's free faces can set its gap. The melt's height is fixed by an assumed volume for each oxide, which the added thickness mostly repeats.", "note": "This is one small glass. Its step scatters from glass to glass by 0.6 to 1.2 V, depending on the layer, so only the mean of many is a prediction. A state's shares are as our DFT code divides it among the atoms, and another division would give other shares.", "caution": "Some of these results are doubtful; see the notes after them.", "zero_of_the_shifts": "The blank only adds HfO₂ to HfO₂, which should shift nothing, yet its vacuum step lies 0.26 ± 0.05 V from that of the stack with no layer, for an unknown cause. So the zero of these shifts is unsure by about that much, and those from the blank were mostly more negative than the measured ones.", "threshold_shift_of_all_cells_V": {"mean": -0.443, "standard_error": 0.072, "cells": 127, "mean_from_the_stack_with_no_layer": -0.181}, "r2SCAN": {"vacuum_step_hafnia_less_silica_eV": -1.406, "slab_gap_eV": 3.504, "highest_filled_state_shares": {"Si": 0.0, "O": 0.95, "Hf": 0.04, "Nd": 0.0, "In": 0.0}, "lowest_empty_state_shares": {"Si": 0.05, "O": 0.58, "Hf": 0.06, "Nd": 0.03, "In": 0.28}, "threshold_shift_V": -0.899, "largest_force_left_eV_per_angstrom": 0.069, "dopants": {"In": {"effective_coordination_number": 4.83, "oxygen_bond_angstrom": 2.117, "share_of_its_oxygens_on_Si": 0.5, "share_of_its_oxygens_on_Hf": 0.6}, "Nd": {"effective_coordination_number": 5.03, "oxygen_bond_angstrom": 2.371, "share_of_its_oxygens_on_Si": 0.47, "share_of_its_oxygens_on_Hf": 0.58}}, "Si_O_Si_bridges": 41, "oxygens_on_one_Si": 14, "O_O_bonds": 0}, "structure_from_the_learned_potentials": {"cell_angstrom": [10.5, 10.5, 29.0], "elements": "Si O Si Si Si O O Si O O Si O O O O O Si O Si O O O O Si O Si Si O O O O Si O O O Si Si Si O O O Si Si Si Si O Si O O O O O O Si O O Si O O O O O O O O O Si O O Si O O Hf Hf O O O O Hf O Hf O O O O O O O Hf O O O O Hf Hf O O O Hf Hf O O Hf Hf O O O Hf O O O O O O O Hf Hf O Hf O O O O O O O O Hf O Hf O Hf Hf O O Hf O Hf O Hf O Hf Hf O O O O Nd O Nd In In O Nd O O O O O In O Nd O In", "tags": "00010100000110000111010101100011010000111011011010101100001101001110101121222121112211121121222212212221221122112221221111221112121121122122111111111111111111111111", "positions_angstrom": [[4.517, 4.554, 6.071], [3.075, 4.313, 6.764], [4.161, 9.939, 6.088], [9.525, 0.642, 12.49], [8.043, 7.101, 6.153], [4.178, 0.547, 10.132], [4.951, 3.144, 5.414], [3.866, 0.668, 8.569], [1.1, 3.578, 8.431], [8.564, 9.489, 8.519], [5.426, 1.963, 6.431], [0.605, 0.613, 12.88], [9.39, 10.394, 11.05], [9.339, 2.092, 8.159], [1.422, 2.11, 6.323], [8.844, 5.83, 5.557], [1.598, 0.598, 6.904], [1.424, 7.304, 14.398], [4.662, 1.161, 13.098], [9.544, 7.437, 13.138], [9.036, 8.365, 6.215], [4.911, 3.655, 14.823], [6.899, 2.22, 6.997], [0.533, 6.748, 13.212], [2.257, 0.732, 8.382], [4.305, 6.944, 10.326], [9.29, 9.151, 9.981], [7.51, 6.721, 7.651], [4.508, 1.939, 7.785], [8.569, 0.456, 6.262], [0.246, 5.105, 13.502], [1.616, 7.914, 10.527], [5.689, 4.797, 7.178], [2.532, 4.781, 14.844], [2.621, 10.382, 5.868], [6.006, 6.187, 7.95], [9.541, 4.578, 6.272], [8.461, 1.982, 6.778], [4.856, 8.496, 10.401], [4.208, 6.353, 11.804], [0.3, 8.503, 9.765], [9.264, 9.726, 7.052], [3.775, 4.238, 15.784], [0.994, 4.254, 14.794], [1.624, 3.633, 6.878], [1.729, 0.348, 15.282], [1.592, 1.29, 14.003], [5.227, 0.574, 5.616], [5.437, 6.118, 9.474], [0.638, 4.596, 6.013], [7.093, 2.24, 16.04], [5.017, 7.252, 7.229], [2.43, 9.185, 11.193], [3.97, 9.692, 10.983], [9.304, 4.631, 7.906], [4.519, 5.859, 5.08], [5.155, 7.275, 5.603], [0.322, 10.137, 7.097], [8.861, 2.108, 12.51], [4.45, 10.142, 12.461], [6.736, 7.377, 5.219], [1.127, 6.924, 11.723], [4.384, 8.617, 5.181], [4.37, 9.854, 7.727], [8.375, 8.068, 10.752], [9.819, 3.665, 10.349], [8.148, 7.335, 12.177], [8.979, 3.137, 5.756], [2.763, 7.107, 9.689], [10.008, 3.449, 8.791], [5.58, 0.677, 14.364], [7.811, 5.798, 11.847], [3.69, 2.823, 22.4], [2.131, 6.436, 19.786], [8.933, 1.412, 21.915], [3.692, 1.451, 23.874], [1.943, 3.941, 22.098], [3.735, 10.49, 19.819], [0.191, 2.827, 22.395], [7.223, 2.499, 20.244], [5.54, 1.172, 19.82], [9.3, 4.975, 18.472], [5.439, 1.413, 21.914], [3.688, 6.711, 23.845], [5.578, 10.305, 18.135], [1.672, 4.76, 18.729], [7.263, 10.457, 19.977], [1.945, 9.198, 22.086], [5.464, 6.484, 19.883], [5.016, 6.66, 14.661], [7.191, 4.272, 23.919], [0.16, 2.711, 20.211], [3.687, 4.269, 23.92], [0.194, 8.081, 22.366], [5.439, 5.419, 23.484], [8.939, 3.938, 22.103], [0.114, 0.067, 20.208], [3.696, 9.507, 23.904], [8.944, 0.157, 23.492], [8.744, 6.389, 19.763], [5.438, 3.939, 22.108], [0.193, 4.272, 23.913], [7.193, 8.078, 22.37], [7.321, 3.664, 17.927], [0.19, 6.711, 23.838], [5.436, 6.666, 21.892], [3.59, 2.44, 20.2], [0.182, 3.489, 18.301], [5.448, 9.196, 22.089], [1.943, 6.671, 21.888], [2.298, 7.367, 18.028], [3.894, 5.289, 19.98], [7.188, 1.453, 23.876], [0.195, 9.509, 23.904], [0.193, 1.452, 23.865], [7.262, 2.049, 14.094], [3.695, 8.079, 22.368], [7.188, 6.712, 23.847], [5.899, 6.654, 16.424], [3.702, 7.834, 20.217], [4.294, 5.292, 16.933], [7.126, 5.17, 16.608], [8.935, 6.668, 21.889], [7.197, 9.508, 23.91], [8.929, 10.354, 18.0], [5.528, 2.642, 18.281], [0.193, 7.022, 20.026], [1.942, 5.419, 23.477], [8.896, 2.454, 18.135], [7.188, 2.825, 22.401], [1.102, 1.74, 17.956], [7.385, 9.123, 18.363], [8.94, 5.419, 23.479], [3.957, 9.131, 16.3], [7.171, 7.783, 20.224], [5.446, 0.157, 23.493], [1.946, 1.415, 21.913], [8.953, 1.13, 19.775], [8.943, 9.196, 22.087], [1.946, 0.157, 23.49], [5.43, 7.586, 18.199], [1.829, 0.905, 19.765], [3.67, 8.986, 18.353], [6.9, 5.198, 19.398], [7.653, 3.945, 13.721], [3.206, 3.001, 16.702], [3.116, 1.593, 13.429], [4.808, 1.193, 16.422], [10.054, 8.806, 15.896], [5.638, 5.001, 13.032], [8.312, 8.838, 14.765], [9.058, 4.144, 12.139], [0.272, 4.51, 16.202], [3.541, 8.365, 14.311], [7.002, 8.434, 16.297], [0.884, 2.725, 14.311], [7.128, 8.007, 13.218], [5.657, 2.288, 12.527], [1.902, 9.912, 18.239], [3.643, 3.783, 18.622], [8.741, 7.582, 18.2], [0.217, 6.9, 17.017], [8.539, 0.149, 13.751], [0.37, 10.46, 16.935]]}, "structure_after_r2SCAN": {"cell_angstrom": [10.5, 10.5, 29.0], "elements": "Si O Si Si Si O O Si O O Si O O O O O Si O Si O O O O Si O Si Si O O O O Si O O O Si Si Si O O O Si Si Si Si O Si O O O O O O Si O O Si O O O O O O O O O Si O O Si O O Hf Hf O O O O Hf O Hf O O O O O O O Hf O O O O Hf Hf O O O Hf Hf O O Hf Hf O O O Hf O O O O O O O Hf Hf O Hf O O O O O O O O Hf O Hf O Hf Hf O O Hf O Hf O Hf O Hf Hf O O O O Nd O Nd In In O Nd O O O O O In O Nd O In", "tags": "00010100000110000111010101100011010000111011011010101100001101001110101121222121112211121121222212212221221122112221221111221112121121122122111111111111111111111111", "positions_angstrom": [[4.517, 4.554, 6.071], [3.075, 4.313, 6.764], [4.161, 9.939, 6.088], [9.557, 0.427, 12.433], [8.043, 7.101, 6.153], [4.141, 0.476, 10.132], [4.951, 3.144, 5.414], [3.866, 0.668, 8.569], [1.1, 3.578, 8.431], [8.564, 9.489, 8.519], [5.426, 1.963, 6.431], [0.652, 0.422, 12.734], [9.38, 10.095, 11.052], [9.339, 2.092, 8.159], [1.422, 2.11, 6.323], [8.844, 5.83, 5.557], [1.598, 0.598, 6.904], [1.647, 7.15, 14.005], [4.66, 0.901, 12.985], [9.572, 7.179, 12.981], [9.036, 8.365, 6.215], [4.981, 3.275, 14.564], [6.899, 2.22, 6.997], [0.6, 6.562, 12.981], [2.257, 0.732, 8.382], [4.314, 6.852, 10.278], [9.3, 8.945, 9.902], [7.51, 6.721, 7.651], [4.508, 1.939, 7.785], [8.569, 0.456, 6.262], [0.334, 4.932, 13.357], [1.6, 7.721, 10.321], [5.689, 4.797, 7.178], [2.644, 4.506, 14.67], [2.621, 10.382, 5.868], [6.006, 6.187, 7.95], [9.541, 4.578, 6.272], [8.461, 1.982, 6.778], [4.837, 8.409, 10.24], [4.244, 6.35, 11.799], [0.305, 8.342, 9.552], [9.264, 9.726, 7.052], [3.871, 3.843, 15.563], [1.078, 4.059, 14.623], [1.624, 3.633, 6.878], [1.603, 0.15, 15.198], [1.582, 1.071, 13.913], [5.227, 0.574, 5.616], [5.469, 6.022, 9.472], [0.638, 4.596, 6.013], [7.12, 1.88, 15.922], [5.017, 7.252, 7.229], [2.386, 9.006, 10.999], [3.911, 9.551, 10.864], [9.304, 4.631, 7.906], [4.519, 5.859, 5.08], [5.155, 7.275, 5.603], [0.322, 10.137, 7.097], [8.863, 1.879, 12.387], [4.377, 9.867, 12.381], [6.736, 7.377, 5.219], [1.058, 6.685, 11.44], [4.384, 8.617, 5.181], [4.37, 9.854, 7.727], [8.438, 7.755, 10.564], [9.835, 3.644, 10.343], [8.15, 7.127, 12.033], [8.979, 3.137, 5.756], [2.808, 6.916, 9.561], [10.008, 3.449, 8.791], [5.639, 0.393, 14.193], [7.721, 5.586, 11.821], [3.681, 2.348, 22.163], [2.168, 5.968, 19.549], [8.924, 0.937, 21.677], [3.683, 0.975, 23.637], [1.934, 3.466, 21.86], [3.75, 10.015, 19.486], [0.182, 2.351, 22.158], [7.246, 2.043, 19.968], [5.533, 0.699, 19.567], [9.285, 4.418, 18.337], [5.43, 0.937, 21.677], [3.679, 6.235, 23.608], [5.624, 9.89, 17.863], [1.708, 4.264, 18.554], [7.241, 9.982, 19.777], [1.936, 8.722, 21.849], [5.446, 6.051, 19.635], [5.236, 6.184, 14.446], [7.182, 3.796, 23.681], [0.15, 2.234, 20.005], [3.678, 3.793, 23.683], [0.185, 7.605, 22.129], [5.43, 4.944, 23.246], [8.93, 3.462, 21.866], [0.101, -0.416, 20.003], [3.688, 9.031, 23.667], [8.935, -0.319, 23.254], [8.697, 5.884, 19.538], [5.43, 3.463, 21.871], [0.184, 3.796, 23.676], [7.184, 7.602, 22.133], [7.38, 3.147, 17.732], [0.181, 6.235, 23.601], [5.427, 6.19, 21.655], [3.592, 1.953, 19.989], [0.219, 3.005, 18.135], [5.439, 8.72, 21.852], [1.934, 6.195, 21.65], [2.385, 6.836, 17.763], [3.914, 4.814, 19.752], [7.179, 0.977, 23.638], [0.186, 9.033, 23.667], [0.184, 0.976, 23.628], [7.264, 1.769, 13.987], [3.686, 7.603, 22.13], [7.179, 6.236, 23.609], [6.075, 6.143, 16.232], [3.705, 7.375, 19.978], [4.447, 4.839, 16.73], [7.291, 4.678, 16.434], [8.926, 6.192, 21.651], [7.188, 9.032, 23.672], [8.923, 9.839, 17.804], [5.508, 2.164, 18.057], [0.191, 6.512, 19.64], [1.933, 4.944, 23.239], [8.977, 1.921, 17.883], [7.179, 2.349, 22.164], [1.23, 1.29, 17.802], [7.342, 8.651, 18.153], [8.931, 4.943, 23.242], [3.91, 8.888, 16.016], [7.152, 7.318, 20.006], [5.437, -0.319, 23.256], [1.938, 0.939, 21.675], [8.948, 0.628, 19.553], [8.934, 8.72, 21.85], [1.937, -0.319, 23.253], [5.448, 7.159, 17.932], [1.838, 0.391, 19.563], [3.639, 8.517, 18.016], [6.865, 4.751, 19.159], [7.592, 3.684, 13.598], [3.26, 2.593, 16.428], [3.141, 1.32, 13.418], [4.768, 0.754, 16.221], [10.117, 8.322, 15.72], [5.62, 4.609, 12.765], [8.379, 8.556, 14.618], [9.068, 3.959, 12.15], [0.344, 4.315, 16.023], [3.812, 7.888, 13.978], [7.035, 8.008, 16.073], [0.906, 2.54, 14.128], [7.187, 7.968, 12.99], [5.616, 2.006, 12.322], [1.809, 9.34, 18.063], [3.66, 3.297, 18.398], [8.633, 7.037, 17.957], [0.192, 6.512, 16.972], [8.644, -0.039, 13.755], [0.344, 10.03, 16.751]]}, "notes_on_the_results": {"known_limit": "Where our DFT code holds a lanthanide's 4f shell in the core, it uses pslibrary's PAW files with an added f projector. That projector was set by agreement with VASP, so a repeat in VASP isn't wholly independent. "}, "run_times": ["melt and quench of 2 cells with the learned potential PET-MAD, 64 runs (164 atoms): 2,757 to 4,960 s each on 4 vCPUs (AMD EPYC, Intel Xeon).", "r²SCAN relaxation in our DFT code, 127 runs (164 atoms): 118 to 1,465 s each on 16 vCPUs (AMD EPYC, Intel Xeon).", "HSE06 single point in our DFT code, 4 runs (164 atoms): 840 to 1,235 s each on 16 vCPUs (Intel Xeon)."]}